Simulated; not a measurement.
{"capacitor": "A film of wurtzite Al₀.₇₅Sc₀.₂₅N (0001), 8 cation planes thick, at the polar bulk's lattice, between B-ended ZrB₂(0001) electrodes", "model": "It's a periodic stack at 0 K, which starts as one domain with abrupt, coherent interfaces, though the search may move their outermost anions. One slab of the electrode joins the film's top to the next image's bottom, which shorts the capacitor. The cell's area is 35.9 Å², each plane has 4 of the film's cations, and the electrodes are strained onto it. The alloy is one ordered arrangement, with the same composition in every layer, and its rarer cations in zigzag chains of neighbours across the film, so its gap can differ from a random alloy's. Unless a change is named, the film starts stoichiometric, in whole bilayers. Polarisation is counted from the flat, layered form's, so it points to the metal-polar face.", "method": "Plane-wave PAW DFT in VASP 6.6.1 at 520 eV, with 4 irreducible k-points, Gaussian smearing of 0.15 eV and no spin. For each face the learned potential PET-MAD proposed structures, from a basin-hopping search of the registry and the outermost atoms' places, at one orientation of the electrode. Where it found several low ones, they were ranked by three DFT steps each, in a film of 6 cation planes whose middle was held as in the bulk. The whole stack's atoms and its third cell vector were then relaxed in r²SCAN+rVV10, with PET-MAD proposing the steps. Every other method is a single point on that structure. A barrier is the distance from the Fermi level to the film's band edge, extrapolated to its outermost cations along the straight line of the electrostatic potential at its middle's atoms, whose slope is the field. In a polar (001) fluorite that line is fitted with a tail from each face, which falls to 31% a plane, so its field is the one that the middle would have without the faces' distortions. r²SCAN+rVV10's edges are those of a crystal that repeats the film's middle, on a Γ-centred mesh and without spin–orbit coupling. Each other method's edges are those, moved by its difference from r²SCAN+rVV10 in the bulk. r²SCAN+rVV10, PBEsol, LDA and RPBE, whose gaps are too small, are each self-consistent in the whole stack, as is TASK, whose gap is wider. The values with HSE06's edges keep r²SCAN+rVV10's potential and Fermi level in the stack. The polarisation is the Berry phase of the crystal that repeats the middle, and the displacement field adds the electrons' response to the film's field, by PBEsol's optical permittivity. A layer's offset is null where it lacks a fifth or more of the bulk's anions. A contact is a pair within 1.2 times the sum of its covalent radii, and isn't a bond where anions lie between two metals.", "known_errors": "These ideal interfaces miss our marks against measured ones, which are rough, oxidised and full of defects. Our 52 barriers with HSE06's edges are a mean of 0.6 eV (28%) off, counting three that we couldn't calculate as wholly wrong, and their changes between electrodes 0.47 eV (94%), with 71% of signs right. In GaN the Fermi level always came out too near the valence band, by up to 1.2 eV. In our own tests, HSE06 in the whole stack differed from its edges alone by a mean of 0.15 eV, and by up to 0.7 (25%). An electrode twice as thick moved two stacks' barriers by up to 0.07 eV (3%), and Quantum ESPRESSO matched VASP's PBEsol barriers to a mean of 0.01 eV (under 1%). The barriers' changes on switching also miss our mark. Eight are a mean of 0.7 eV (130%) from measured ones, which is worse than guessing no change. SrRuO₃'s screening length on BaTiO₃ is 2.1 and 3.4 times two measured ones. An electrode twice as thick moved two stacks' changes by 0.05 eV (14 and 10%). Faces of nearly the same energy can have very different barriers, and the search can miss a lower one. Between HfO₂, Hf₀.₅Zr₀.₅O₂ and ZrO₂ on one electrode, beyond the usual shift between those films, 30% of the barriers differed by over 0.25 eV (14% of their mean), and the worst by 2.5 eV, which can reverse the change on switching. So such a difference may come from the face that was found, and not from the film or electrode.", "numerical_checks": "The relaxation took 4 DFT points, and left a largest force of 0.013 eV/Å. A single point with spin ended with no moment over 0.05 µB. A finer k-mesh moves PBEsol's barriers by up to 0.013 eV (0.4% of its gap), and the voltage across the film from 1.112 to 1.101 V (by 1%).", "the_film's_bulk": {"lattice": "stress-free", "atoms_in_its_cell": 16, "that_cell's_r²SCAN+rVV10_edges_A": [6.427, 6.459, 4.997], "angles_deg": [90.0, 90.0, 120.2], "gaps_eV": {"r²SCAN+rVV10": 4.12, "PBEsol": 3.58, "LDA": 3.53, "RPBE": 3.74, "TASK": 4.78, "HSE06": 5.05}, "the_polar_phase's_r²SCAN+rVV10_polarisation_across_the_film_uC_per_cm2": 117.3, "its_PBEsol_optical_permittivity": 5.38}, "the_electrodes": {"crystal": "AlB₂-type ZrB₂", "face": "B-ended ZrB₂(0001)", "r²SCAN+rVV10_bulk_a_b_c_A": [3.165, 3.165, 3.546], "principal_strains_to_fit_the_film_percent": [2.0, 1.4], "atomic_planes": 7, "atoms_in_its_first_plane": {"B": 8}}, "on_switching": {"about": "The downward state is the upward one inverted. Each polarity has its own lowest interfaces, so these include any change in their bonding or registry, which a real electrode may not follow. The effective screening length is ε₀ times the barrier's change over the displacement field's, and is negative where that bonding outweighs the imperfect screening.", "either_electrode": {"electron_barrier_with_the_polarisation_pointing_away_less_towards_it_eV": {"r²SCAN+rVV10": -1.18, "PBEsol": -1.11, "LDA": -1.08, "RPBE": -1.12, "TASK": -1.28, "the_methods_agree_in_sign": "yes", "PBEsol_on_a_finer_k-mesh": -1.1}, "r²SCAN+rVV10_effective_screening_length_A": -0.042}}, "polarised_upwards": {"outcome": "It stays polar, with 104% of the bulk's polarisation across its middle.", "between_the_outermost_cation_planes_A": 17.63, "barriers_at_the_bottom_and_top_eV": {"HSE06's edges on r²SCAN+rVV10's line-up": {"for_electrons": [2.04, 3.22], "for_holes": [3.18, 1.99]}, "r²SCAN+rVV10": {"for_electrons": [1.71, 2.89], "for_holes": [2.59, 1.4]}, "PBEsol": {"for_electrons": [1.43, 2.55], "for_holes": [2.32, 1.21]}, "LDA": {"for_electrons": [1.4, 2.48], "for_holes": [2.3, 1.22]}, "RPBE": {"for_electrons": [1.55, 2.68], "for_holes": [2.35, 1.23]}, "TASK": {"for_electrons": [2.06, 3.35], "for_holes": [2.89, 1.6]}, "PBEsol_on_a_finer_k-mesh": {"for_electrons": [1.43, 2.53], "for_holes": [2.32, 1.22]}}, "upward_field_in_the_film_MV_per_cm": {"r²SCAN+rVV10": 6.7, "PBEsol": 6.3, "LDA": 6.1, "RPBE": 6.4, "TASK": 7.3}, "r²SCAN+rVV10_in_the_middle": {"upward_polarisation_of_its_structure_at_no_field_uC_per_cm2": 122.2, "upward_displacement_field_uC_per_cm2": 125.4, "strain_across_the_film_percent": 0.5}, "r²SCAN+rVV10_cation_planes_from_the_bottom": {"height_A": [0.0, 2.54, 5.06, 7.57, 10.09, 12.6, 15.1, 17.63], "cations'_offset_above_their_layer's_anions_A": [0.5, 0.59, 0.58, 0.57, 0.57, 0.57, 0.57, 0.59], "that_offset_in_the_bulk_A": [0.55, 0.55, 0.55, 0.55, 0.55, 0.55, 0.55, 0.55], "states_at_the_Fermi_level_per_eV_and_cation": [0.0072, 0.00033, 2.8e-05, 8.4e-06, 4.5e-05, 0.00029, 0.0024, 0.018], "cations'_mean_Bader_charge_e": [2.26, 2.27, 2.26, 2.26, 2.26, 2.26, 2.26, 2.22]}, "r²SCAN+rVV10_interfaces": {"bottom": {"outermost_cations_to_the_electrode's_first_plane_A": 2.31, "that_plane's_buckling_A": 0.48, "outermost_non-metals'_heights_beyond_those_cations_A": {"N": [0.47, 0.48, 0.53, 0.53]}, "contacts_from_the_film_to_the_electrode": [{"pair": "N–B", "per_nm2": 11.1, "shortest_and_mean_A": [1.57, 1.59]}, {"pair": "Sc–B", "per_nm2": 16.7, "shortest_and_mean_A": [2.62, 2.78]}, {"pair": "Sc–Zr", "per_nm2": 2.8, "shortest_and_mean_A": [3.64, 3.64]}], "Bader_charge_of_the_electrode's_nearer_half_e_per_nm2": 5.18, "outermost_non-metals'_mean_Bader_charges_e": {"N": -2.2}, "search": "PET-MAD relaxed 192 structures, and DFT tried 4. In J/m² over the chosen one they had 0.22, 0.08, 0.00, 0.37 in r²SCAN+rVV10, roughly, and -0.05, -0.00, 0.00, 0.02 on PET-MAD."}, "top": {"outermost_cations_to_the_electrode's_first_plane_A": 2.29, "that_plane's_buckling_A": 0.1, "outermost_non-metals'_heights_beyond_those_cations_A": {"N": [-0.62, -0.62, -0.6, -0.53]}, "contacts_from_the_film_to_the_electrode": [{"pair": "Al–B", "per_nm2": 8.4, "shortest_and_mean_A": [2.26, 2.27]}, {"pair": "Sc–B", "per_nm2": 11.1, "shortest_and_mean_A": [2.38, 2.81]}], "Bader_charge_of_the_electrode's_nearer_half_e_per_nm2": -5.62, "outermost_non-metals'_mean_Bader_charges_e": {"N": -2.25}, "search": "PET-MAD relaxed 192 structures, and DFT tried 2. In J/m² over the chosen one they had 0.00, 0.39 in r²SCAN+rVV10, roughly, and 0.00, 0.23 on PET-MAD."}}, "r²SCAN+rVV10_structure": {"formula": "Sc8N32Al24B32Zr12", "cell_A": [[6.427, 0.0, 0.0], [-3.246, 5.584, 0.0], [3.177, 0.007, 32.638]], "only_these_atoms_are_printed": "those from 0.7 Å inside the outermost cations' planes to 3.7 Å outside", "atoms_x_y_z_A": "B 3.21 1.87 -2.55; B 1.58 4.66 -2.53; B 0.00 1.87 -2.52; B -1.62 4.66 -2.52; B 4.79 0.96 -2.09; B 3.21 3.69 -2.09; B -0.01 3.73 -2.08; B 1.64 0.96 -2.07; N 4.67 1.03 -0.53; N 3.21 3.54 -0.53; N -0.02 3.72 -0.48; N 1.76 1.02 -0.47; Sc 3.17 5.57 -0.26; Al -0.01 5.58 0.08; Al 1.60 2.81 0.08; Al -1.62 2.79 0.10; N 0.09 5.52 17.01; N 1.60 2.92 17.01; N -1.62 2.79 17.03; N 3.10 5.53 17.10; Sc 1.63 0.95 17.61; Al 0.00 3.73 17.61; Al 4.82 0.92 17.65; Al 3.19 3.73 17.65; B 3.17 1.87 19.90; B -0.03 1.87 19.90; B -1.66 4.68 19.90; B -0.04 3.74 19.90; B 4.79 0.94 19.91; B 1.55 4.67 19.91; B 3.16 3.73 19.91; B 1.58 0.94 20.00"}}, "run_times": ["r²SCAN+rVV10 relaxation of the film's bulk crystal in VASP (16 atoms): 2,029 s on 32 vCPUs (AMD EPYC).", "r²SCAN+rVV10, PBEsol, LDA, RPBE, TASK band edges of the film's bulk crystal in VASP (16 atoms): 119 s on 32 vCPUs (AMD EPYC).", "HSE06 band edges of the film's bulk crystal in VASP (16 atoms): 1,373 s on 32 vCPUs (AMD EPYC).", "r²SCAN+rVV10 Berry phases and PBEsol optical permittivity of the film's bulk crystal in VASP (16 atoms): 1,141 s on 32 vCPUs (AMD EPYC).", "r²SCAN+rVV10 relaxation of an electrode's bulk crystal in VASP (3 atoms): 338 s on 16 vCPUs (AMD EPYC).", "search for an interface's structure with the learned potential PET-MAD, 2 runs (76 atoms): 294 to 414 s each on 32 vCPUs (AMD EPYC, Intel Xeon).", "first relaxation of a capacitor with the learned potential PET-MAD, 6 runs (92 to 108 atoms): 12 to 18 s each on 8 vCPUs (AMD EPYC, Intel Xeon).", "r²SCAN+rVV10 relaxation of a capacitor in VASP, with steps from PET-MAD, 6 runs (92 to 108 atoms): 607 to 1,521 s each on 32 vCPUs (AMD EPYC, Intel Xeon).", "r²SCAN+rVV10 single point of a capacitor in VASP, with Bader charges by critic2 (108 atoms): 563 s on 32 vCPUs (Intel Xeon).", "PBEsol, LDA, RPBE single points of a capacitor in VASP (108 atoms): 274 s on 32 vCPUs (AMD EPYC).", "PBEsol single point of a capacitor in VASP (108 atoms): 293 s on 32 vCPUs (AMD EPYC).", "r²SCAN+rVV10 single point of a capacitor with spin in VASP (108 atoms): 1,176 s on 32 vCPUs (AMD EPYC).", "TASK single point of a capacitor in VASP (108 atoms): 474 s on 32 vCPUs (Intel Xeon).", "r²SCAN+rVV10 band edges and Berry phase of a crystal that repeats the film's middle in VASP (16 atoms): 105 s on 32 vCPUs (AMD EPYC)."]}